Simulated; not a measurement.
{"formula": "ZnCoPdO4", "space_group": "Imma", "property": "surface energy and band edges", "of": {"face": "(0 1 1)", "terminations": ["Pd, with Zn at 0.64 Å beneath it as cut", "Zn, with 4 O at 0.73 Å beneath it as cut"]}, "method": {"name": "r²SCAN on a slab, with HSE06 for the band edges that are marked so", "program": "dft"}, "notes": ["The cut breaks 9.9 Pd–O (2.02 to 2.25 Å) and 6.6 Zn–O (1.97 Å) bonds per nm², for the two new faces together.", "The slab's two sides differ, so its energy and stress are their means, and any pair of numbers is in the order of the terminations.", "The slab is bare and stoichiometric. A learned potential (PET-OMat) chose its cut and starting positions, from which r²SCAN relaxed it, with its middle held.", "The remaining notes are on the crystal's structure and ground state.", "r²SCAN can choose the wrong magnetic order, or give one to a crystal that really has none."], "caution": "Some of these results are doubtful; see the notes after them.", "values": {"mean_surface_energy_J_per_m2": null, "ionisation_energy_eV": null, "electron_affinity_eV": null}, "structure": {"cell": {"a": 5.749, "b": 5.835, "c": 8.75}, "sites": [["Zn", "4e", 0, 0.25, 0.6185], ["Co", "4c", 0.25, 0.25, 0.25], ["Pd", "4a", 0, 0, 0], ["O", "8h", 0, 0.0302, 0.2563], ["O", "8i", 0.2384, 0.25, 0.0323]], "relaxed_in": "r²SCAN", "starting_structure": "a calculated one from the Alexandria database", "slab": {"atoms": 140, "thickness_A": 24.3, "surface_cell": {"a": 5.75, "b": 10.52, "gamma": 90.0}}}, "ground_state": {"method": "r²SCAN", "program": "dft", "energy_above_hull_meV_per_atom": 101, "magnetic_order": "antiferromagnetic"}, "notes_on_the_results": {"notes": ["Those differ slightly, which adds to the error of any difference between the runs, and can by itself fail a check.", "The slab, or the cell that it's set against, may not have kept the crystal's state of spins and orbitals. So its figures are unreliable, and none is given as a value.", "In r²SCAN+U (U = 2.3 eV on Co) the crystal has a gap of 0.27 eV. Here it's relaxed and cut without the U, which our slabs keep only for closed shells, or for magnets with a clear gap. The slab's d or f electrons may still have settled in other orbitals than the crystal's, which isn't checked directly.", "The remaining notes are on the crystal's structure and ground state.", "Without a U, the gap in r²SCAN of a compound with moments on an open d shell can be several times too narrow."], "on_the_method": {"known_error": "None applies, since it gives no value."}}, "run_times": {"this_property": ["The learned potential PET-OMat, first guess at the structure, which DFT may not use (28 atoms): 9 s on 4 vCPUs (AMD EPYC).", "The learned potential PET-OMat, screening and relaxations of candidate slabs, 4 runs: from 2.6 min (at most 96 atoms, 1 face) to 9.2 min (at most 197 atoms, 6 faces) on 16 vCPUs (AMD EPYC), summing to 20 min.", "r²SCAN single point, 22 runs (spin-polarised): from 20 s (28 atoms, 105 k-points) to 24 min (140 atoms, 15 k-points, cell with vacuum) on 16 vCPUs (AMD EPYC), summing to 2.8 h.", "r²SCAN single point, 5 runs (140 atoms, spin-polarised, cell with vacuum): from 16 min (60 k-points) to 54 min (49 k-points) on 32 vCPUs, summing to 2.3 h.", "r²SCAN relaxation in a fixed cell, with its SCF unconverged, 2 runs (84 atoms, 9 k-points, spin-polarised, cell with vacuum): 20 to 26 min each on 16 vCPUs (AMD EPYC).", "r²SCAN relaxation in a fixed cell (84 atoms, 9 k-points, spin-polarised, cell with vacuum, 13 steps): 3.5 h on 32 vCPUs (AMD EPYC).", "r²SCAN relaxation in a fixed cell (84 atoms, 12 k-points, spin-polarised, cell with vacuum, 6 steps): 58 min on 16 vCPUs (AMD EPYC).", "r²SCAN relaxation in a fixed cell, 9 runs (spin-polarised, cell with vacuum): from 3.5 min (84 atoms, 12 k-points, 6 steps) to 18 min (140 atoms, 9 k-points, 11 steps) on 16 vCPUs (AMD EPYC), summing to 78 min.", "r²SCAN relaxation in a fixed cell, 2 runs (140 atoms, 28 k-points, spin-polarised, cell with vacuum): 12 min (6 steps) and 28 min (12 steps) on 32 vCPUs (AMD EPYC).", "r²SCAN single point with band energies, 3 runs (spin-polarised): from 16 s (28 atoms, 64 k-points, bands at 1 k-point) to 22 min (140 atoms, 16 k-points, bands at 20 k-points, cell with vacuum) on 16 vCPUs (AMD EPYC), summing to 36 min.", "r²SCAN single point with band energies (28 atoms, 24 k-points, bands at 1 k-point, spin-polarised): 17 s on 4 vCPUs (AMD EPYC).", "HSE06 single point with band energies (28 atoms, 24 k-points, bands at 3 k-points, spin-polarised): 55 s on 16 vCPUs (AMD EPYC).", "HSE06 single point, 2 runs (84 atoms, spin-polarised, cell with vacuum): 14 min (4 k-points) and 20 min (6 k-points) on 16 vCPUs (AMD EPYC).", "HSE06 single point, 3 runs (84 atoms, 8 k-points, spin-polarised, cell with vacuum): 16 to 24 min each on 32 vCPUs (AMD EPYC), summing to 62 min.", "r²SCAN relaxation in a fixed cell, unfinished (84 atoms, 9 k-points, spin-polarised, cell with vacuum): 5.0 h on 32 vCPUs (AMD EPYC).", "Together these used 521 vCPU-hours.", "These runs were for 6 cuts of its faces together."]}}